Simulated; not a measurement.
{"formula": "Tl2AgCuI4", "space_group": "I-42m", "property": "orbital make-up of the electronic states", "method": {"name": "r²SCAN+rVV10, with Löwdin's projections of the states", "program": "our DFT code", "known_error": "In our tests on 61 crystals, our DFT code and VASP agreed within 0.05 eV on a centre and 1 point on a share nine times in ten, but another choice of orbitals often changes a share by 10 to 60% of itself, and typically moves a centre by 0.1 eV, or by 0.3 for an early metal's d and 0.7 for a metal's p."}, "notes": ["Our DFT code projects the states on free atoms' orbitals, made orthogonal by Löwdin's method, and our own script averages over energy, so counts and shares are approximate.", "A shell's centre is the mean energy of the middle 80% of its filled states, over all its element's atoms, and its marks are the means around their 10% and 90% points. Its count includes its share of the bonds, so a formally empty shell has one too.", "Energies are from the valence-band top, and states are counted down to −12 eV, or −17 for Tl 6s, Tl 6p and I 5p. A shell may have gaps between its marks, so its centre is a mean and needn't be a level. Weight in a distant band can pull a mark far out, and the centre too.", "The shares of the highest filled and the lowest empty state are means over any states that are degenerate with them. Those within 0.3 eV can differ, since a flatter band nearby can outweigh that state.", "The rest of the states lies in shells that aren't named, such as most elements' outer s, or in no orbital, as between the atoms. Most metals' empty p shells aren't projected on, so their neighbours' counts and shares take in part of that weight.", "These states are calculated without spin–orbit coupling, which would split I 5p and Tl 6p.", "The remaining notes are on the crystal's structure and ground state.", "r²SCAN binds monovalent Cu in halides too weakly against divalent Cu and the metal, by 0.3 to 0.5 eV for each Cu atom in our tests against measurement. So it makes the real CuCl, CuBr and CuI unstable, and halides with less Cu too stable.", "r²SCAN+rVV10 puts Cu's and Ag's filled d levels too high, so such a compound's gap is typically 1 to 2 eV too narrow, and can close.", "With spin–orbit coupling a gap in r²SCAN+rVV10 is usually too narrow, so it needn't be nearer the real one than the gap without."], "structure": {"cell": {"a": 8.273, "c": 7.448}, "sites": [["Tl", "4c", 0, 0.5, 0], ["Ag", "2a", 0, 0, 0], ["Cu", "2b", 0, 0, 0.5], ["I", "8i", 0.1731, 0.1731, 0.2713]], "relaxed_in": "r²SCAN+rVV10", "starting_structure": "a calculated one from the Alexandria database"}, "values": {"filled_shells": {"Tl 6s": {"electrons_per_atom": 1.9, "centre_eV": -4.86, "lower_mark_eV": -6.3, "upper_mark_eV": -1.7}, "Tl 6p": {"electrons_per_atom": 1.0, "centre_eV": null, "lower_mark_eV": null, "upper_mark_eV": -1.6}, "Ag 4d": {"electrons_per_atom": 9.9, "centre_eV": -3.35, "lower_mark_eV": -4.1, "upper_mark_eV": -1.7}, "Cu 3d": {"electrons_per_atom": 9.9, "centre_eV": -0.83, "lower_mark_eV": -2.4, "upper_mark_eV": -0.2}, "I 5p": {"electrons_per_atom": 5.3, "centre_eV": -2.57, "lower_mark_eV": -4.5, "upper_mark_eV": -0.7}}, "shares_within_0.3_eV_of_the_valence_band_top_percent": {"Cu 3d": 60, "I 5p": 34, "Ag 4d": 2, "Tl 6s": 1, "Tl 6p": 1, "the rest": 2}, "shares_within_0.3_eV_of_the_conduction_band_bottom_percent": {"Tl 6p": 77, "I 5p": 9, "Tl 6s": 1, "the rest": 13}, "shares_of_the_highest_filled_state_percent": {"Cu 3d": 58, "I 5p": 36, "Tl 6s": 3, "Ag 4d": 3, "the rest": 1}, "shares_of_the_lowest_empty_state_percent": {"Tl 6p": 81, "I 5p": 7, "the rest": 12}}, "ground_state": {"method": "r²SCAN+rVV10", "program": "our DFT code", "energy_above_hull_meV_per_atom": 21, "magnetic_order": "none"}, "notes_on_the_results": {"notes": ["Part of Tl 6p lies far down, among the s bands, which pull its lower mark down to −12.8 eV, and can pull its centre too, which comes out at −4.76 eV, so neither is given as a value."]}, "run_times": {"this_property": ["Our DFT code, r²SCAN+rVV10 single point with density of states (8 atoms, 5×5×5 k-mesh, 10×10×10 k-mesh for the density of states): 25 s on 16 vCPUs (Intel Xeon)."]}}